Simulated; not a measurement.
{"formula": "Rb2ZnBr4", "space_group": "Pnma", "property": "Bader charges", "method": {"name": "r²SCAN+rVV10, with Bader's analysis of the density", "program": "our DFT code", "known_error": "In our tests on over 100 crystals, our DFT code's and VASP's mean charges of an element differed by 0.01 e in the median, and by about 0.3 e at most, in perchlorates, where our DFT code's match a calculation with all the electrons."}, "notes": ["A Bader charge is not an oxidation state: in a salt it's usually smaller, and in an alloy it also counts how the atoms share the space.", "Our own script averages the atoms' charges, and gives any maximum of the density on a bond between two like atoms of a non-metal or metalloid to those atoms.", "The remaining notes are on the crystal's structure and ground state.", "The gap of a halide in r²SCAN+rVV10 is typically 25 to 35% too narrow, by our tests."], "values": {"mean_charges_e": {"Rb": 0.86, "Zn": 1.0, "Br": -0.68}, "mean_basin_volumes_Å3": {"Rb": 29.5, "Zn": 13.4, "Br": 41.4}}, "structure": {"cell": {"a": 9.661, "b": 7.488, "c": 13.178}, "sites": [["Rb", "4c", 0.0207, 0.25, 0.1707], ["Rb", "4c", 0.3778, 0.25, 0.9163], ["Zn", "4c", 0.2741, 0.25, 0.5763], ["Br", "4c", 0.0205, 0.25, 0.9082], ["Br", "4c", 0.1849, 0.25, 0.4055], ["Br", "8d", 0.1746, 0.5079, 0.6548]], "relaxed_in": "r²SCAN+rVV10", "starting_structure": "a calculated one from the Materials Project"}, "ground_state": {"method": "r²SCAN+rVV10", "program": "our DFT code", "energy_above_hull_meV_per_atom": 0, "magnetic_order": "none"}, "run_times": {"this_property": ["Our DFT code, r²SCAN+rVV10 single point with Bader charges (28 atoms, 54 k-points): 26 s on 16 vCPUs (Intel Xeon)."]}}